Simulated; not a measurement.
{"material": "GaN with Ca on 12.5% of the cation sites and Ti on 12.5% of the cation sites, stress-free", "wanted": "its permittivity, stiffness and piezoelectric constants", "series": ["GaN with 6 X on cation sites and 6 Ti on cation sites, in a cell of 48 formula units, stress-free: the element X changes", "GaN with n Ca on cation sites and n Ti on cation sites, in a cell of 48 formula units, stress-free: the number n changes", "GaN with 6 Ca on cation sites and 6 X on cation sites, in a cell of 48 formula units, stress-free: the element X changes"], "method": "Plane-wave PAW DFT in our DFT code, at 0 K, in a neutral periodic cell of 48 formula units, Ga36Ca6Ti6N48, with a smooth cutoff centred at 570 eV (510 in HSE06). Structures were searched with the learned potential PET-MAD, and relaxed on the forces of r²SCAN+rVV10. The cations are in one fixed quasi-random arrangement. The cell's a and c are relaxed, and it keeps its hexagonal shape. Values in r²SCAN, PBEsol, LDA and HSE06 are each relaxed again in that functional, on its own lattice. Gaps are between the last filled and the first empty level on four k-points that include Γ, after a search for lower electronic states. Optical permittivities and Born charges are by perturbation theory, on k-points that our DFT code refines. The ions' harmonic response, the stiffness and the Berry phases are by finite differences on a shifted 2×2×2 k-mesh, and in HSE06 on those four points.", "definitions": "Permittivities are relative and at fixed strain, stiffnesses are at fixed field, and piezoelectric constants are the proper ones. All are those of one domain, with no part from moving walls, hopping defects or a change of phase. Axis 3 is c, from a cation to the anion that it bonds along c, and the tensors are averaged about it. d33f = e33/C33 and e31f = e31 − e33·C13/C33 are a clamped film's, kt² = e33²/(e33² + ε₀·ε33·C33), and the sound speed is the longitudinal one at open circuit. The effective polar frequency is that at which one vibration with all the Born charges' strength would give the ions' part of the permittivity. The shifts are means along axis 3, for a field or a strain along it, and linearity is tested only there. Coordinations are Hoppe's effective ones.", "known_errors": ["Mean errors of r²SCAN+rVV10 against measurements at room temperature, with marks that were set beforehand: undoped wurtzites' stiffness, 5% on 15 values (mark 10%); undoped wurtzites' piezoelectric constants, 17% on 6 values (mark 20%); undoped wurtzites' static permittivity, 8% on 5 values (mark 15%); d33 in wurtzite alloys other than AlScN, 57% on 4 values (mark 30%), which misses; their gain in d33, 37% on 6 changes with doping (mark 50%); wurtzites' optical permittivity, 12% on 11 values (mark 10%) and 37% on 5 changes with doping (mark 50%), which misses.", "For GaN alone, the sizes were off by these amounts: static permittivity +0 to +1% (2 values); stiffness −2 to +5% (5 values); optical permittivity +1% (1 value).", "Most alloys' measured values are films' or resonators', and laboratories differ by up to about half, so that error may not all be the method's. Strained films, GaN's piezoelectric constants and hosts other than AlN, GaN and ZnO weren't checked against measurements.", "Against denser k-meshes, in three alloys, the semilocal permittivities, stiffnesses and e33 moved by 0.2% at most, and the shears' e by under 2%.", "In 8 polar cells VASP, along our DFT code's patterns of shifts, differed on average by 12.6% in the ions' part of ε33, 1.2% in e33 and 0.3% in C33.", "In 12 nitride alloys, the standard deviation between two or three quasi-random arrangements was 0 to 8% in e33, 1 to 12% in d33f and 0 to 5% in ε33."], "phases": {"wurtzite": {"static_permittivity_33": {"r²SCAN+rVV10": 12.84, "r²SCAN": 12.94, "PBEsol": 13.74, "LDA": 13.32, "HSE06": 12.49}, "static_permittivity_11": {"r²SCAN+rVV10": 11.22, "r²SCAN": 11.32, "PBEsol": 11.94, "LDA": 11.56, "HSE06": 10.88}, "optical_permittivity_33": {"r²SCAN+rVV10": 6.09, "r²SCAN": 6.07, "PBEsol": 6.69, "LDA": 6.57, "HSE06": 5.6}, "optical_permittivity_11": {"r²SCAN+rVV10": 5.9, "r²SCAN": 5.88, "PBEsol": 6.45, "LDA": 6.34, "HSE06": 5.45}, "e33_C_per_m2": {"r²SCAN+rVV10": 1.15, "r²SCAN": 1.07, "PBEsol": 1.13, "LDA": 1.22, "HSE06": 1.08}, "e31_C_per_m2": {"r²SCAN+rVV10": -0.38, "r²SCAN": -0.34, "PBEsol": -0.37, "LDA": -0.41, "HSE06": -0.34}, "e15_C_per_m2": {"r²SCAN+rVV10": -0.27, "r²SCAN": -0.24, "PBEsol": -0.26, "LDA": -0.29, "HSE06": -0.23}, "d33_pm_per_V": {"r²SCAN+rVV10": 6.3, "r²SCAN": 5.8, "PBEsol": 6.6, "LDA": 6.8, "HSE06": 5.7}, "d31_pm_per_V": {"r²SCAN+rVV10": -2.6, "r²SCAN": -2.3, "PBEsol": -2.7, "LDA": -2.8, "HSE06": -2.3}, "d15_pm_per_V": {"r²SCAN+rVV10": -3.6, "r²SCAN": -3.2, "PBEsol": -3.7, "LDA": -4.0, "HSE06": -3.0}, "d33f_pm_per_V": {"r²SCAN+rVV10": 4.21, "r²SCAN": 3.95, "PBEsol": 4.4, "LDA": 4.47, "HSE06": 3.92}, "e31f_C_per_m2": {"r²SCAN+rVV10": -0.84, "r²SCAN": -0.76, "PBEsol": -0.83, "LDA": -0.92, "HSE06": -0.75}, "thickness_coupling_kt2_percent": {"r²SCAN+rVV10": 4.1, "r²SCAN": 3.6, "PBEsol": 3.9, "LDA": 4.4, "HSE06": 3.7}, "C33_GPa": {"r²SCAN+rVV10": 273, "r²SCAN": 271, "PBEsol": 258, "LDA": 274, "HSE06": 275}, "C11_GPa": {"r²SCAN+rVV10": 280, "r²SCAN": 277, "PBEsol": 265, "LDA": 282, "HSE06": 284}, "C12_GPa": {"r²SCAN+rVV10": 134, "r²SCAN": 130, "PBEsol": 127, "LDA": 137, "HSE06": 130}, "C13_GPa": {"r²SCAN+rVV10": 109, "r²SCAN": 105, "PBEsol": 104, "LDA": 113, "HSE06": 106}, "C44_GPa": {"r²SCAN+rVV10": 74, "r²SCAN": 75, "PBEsol": 70, "LDA": 73, "HSE06": 78}, "sound_speed_along_c_km_per_s": {"r²SCAN+rVV10": 7.33, "r²SCAN": 7.31, "PBEsol": 7.12, "LDA": 7.26, "HSE06": 7.36}, "gap_eV": {"r²SCAN+rVV10": 1.64, "r²SCAN": 1.64, "PBEsol": 1.4, "LDA": 1.37, "HSE06": 2.63}, "lattice_constants_A": {"r²SCAN+rVV10": [3.273, 5.218], "r²SCAN": [3.28, 5.232], "PBEsol": [3.275, 5.223], "LDA": [3.245, 5.174], "HSE06": [3.279, 5.227]}, "what_explains_them_in_r²SCAN+rVV10": {"c_over_a": 1.594, "mean_u": 0.3823, "least_and_most_buckling_of_a_column_A": [0.27, 0.73], "volume_per_cation_site_A3": 24.21, "density_g_per_cm3": 5.301, "by_element": {"Ga": {"coordination": 3.9, "bond_A": 1.952, "bader_charge_e": 1.65, "born_charge_11_33_e": [2.73, 2.83], "shift_against_N_pm_per_MV_per_cm": 0.3, "shift_against_N_pm_per_percent_of_strain": 0.77}, "Ti": {"coordination": 3.9, "bond_A": 1.931, "bader_charge_e": 2.03, "born_charge_11_33_e": [3.46, 3.74], "shift_against_N_pm_per_MV_per_cm": 0.29, "shift_against_N_pm_per_percent_of_strain": 1.6}, "Ca": {"coordination": 4.0, "bond_A": 2.263, "bader_charge_e": 1.45, "born_charge_11_33_e": [2.19, 2.32], "shift_against_N_pm_per_MV_per_cm": 0.37, "shift_against_N_pm_per_percent_of_strain": 2.47}, "N": {"coordination": 3.7, "bond_A": 1.958, "bader_charge_e": -1.67, "born_charge_11_33_e": [-2.75, -2.88]}}, "largest_shear_stress_that_the_held_shape_leaves_GPa": 0.7, "effective_polar_frequency_11_33_per_cm": [513, 477], "ions'_part_of_the_permittivity_33": {"linear": 6.74, "between fields of ±1 MV/cm": 6.75}, "with_the_ions_clamped": {"e33_C_per_m2": -0.87, "C33_GPa": 386}, "ions'_part_of_e33_C_per_m2": {"linear": 2.02, "between strains of ±0.5%": 2.02}}}}, "changes": {"from": "GaN, stress-free", "the wurtzite phase's static permittivity along c": {"r²SCAN+rVV10": 2.3, "r²SCAN": 2.31, "PBEsol": 2.55, "LDA": 2.62, "HSE06": 2.21, "methods_agree_on_the_sign": "yes"}, "the wurtzite phase's e33, in C/m²": {"r²SCAN+rVV10": 0.36, "r²SCAN": 0.34, "PBEsol": 0.38, "LDA": 0.41, "HSE06": 0.31, "methods_agree_on_the_sign": "yes"}, "the wurtzite phase's d33 with its plane clamped, in pm/V": {"r²SCAN+rVV10": 2.25, "r²SCAN": 2.13, "PBEsol": 2.44, "LDA": 2.49, "HSE06": 2.0, "methods_agree_on_the_sign": "yes"}, "the wurtzite phase's thickness coupling kt², in %": {"r²SCAN+rVV10": 2.5, "r²SCAN": 2.2, "PBEsol": 2.4, "LDA": 2.7, "HSE06": 2.1, "methods_agree_on_the_sign": "yes"}, "the wurtzite phase's C33, in GPa": {"r²SCAN+rVV10": -131, "r²SCAN": -128, "PBEsol": -124, "LDA": -135, "HSE06": -126, "methods_agree_on_the_sign": "yes"}}, "r²SCAN+rVV10_structure_of_the_wurtzite_phase": {"cell_A": [[9.82, 0.0, 0.0], [0.0, 11.339, 0.0], [0.0, 0.0, 10.437]], "fractional_positions": {"Ga": "0.9964 0.9958 0.9992; 0.1639 0.2544 0.0017; 0.0012 0.1639 0.2508; 0.1599 0.4114 0.2533; 0.9976 0.9992 0.5028; 0.1589 0.2560 0.5013; 0.9964 0.1685 0.7487; 0.1562 0.4181 0.7457; 0.9995 0.4980 0.9973; 0.9944 0.6654 0.2560; 0.1613 0.9213 0.2564; 0.9957 0.5011 0.5052; 0.1527 0.7509 0.5004; 0.9932 0.6666 0.7474; 0.1587 0.9101 0.7479; 0.3313 0.1715 0.2564; 0.5026 0.4140 0.2574; 0.5058 0.2519 0.4984; 0.3268 0.4956 0.0136; 0.5074 0.7401 0.0020; 0.5072 0.9232 0.2579; 0.5126 0.7493 0.4968; 0.5059 0.9038 0.7477; 0.8363 0.2521 0.9962; 0.6693 0.1622 0.2553; 0.6720 0.9978 0.5059; 0.8347 0.2444 0.5022; 0.6703 0.1697 0.7434; 0.8367 0.4153 0.7480; 0.6735 0.4990 0.0003; 0.8348 0.7497 0.9959; 0.8331 0.9218 0.2559; 0.6753 0.5004 0.5018; 0.8368 0.7537 0.5025; 0.6788 0.6675 0.7465; 0.8398 0.9158 0.7487", "Ti": "0.1561 0.7442 0.0078; 0.5031 0.2631 0.0090; 0.3317 0.6676 0.2407; 0.3260 0.4998 0.4876; 0.8365 0.4128 0.2494; 0.6722 0.6670 0.2488", "Ca": "0.3316 0.9974 0.9920; 0.3341 0.9989 0.4912; 0.3301 0.1652 0.7413; 0.5007 0.4217 0.7461; 0.3329 0.6791 0.7561; 0.6679 0.0035 0.9831", "N": "0.9982 0.0012 0.1877; 0.1618 0.2509 0.1902; 0.9991 0.1649 0.4373; 0.1547 0.4216 0.4364; 0.0005 0.0050 0.6901; 0.1396 0.2628 0.6828; 0.0010 0.1648 0.9406; 0.1647 0.4199 0.9404; 0.9973 0.4992 0.1898; 0.1598 0.7486 0.1968; 0.9928 0.6612 0.4391; 0.1399 0.9049 0.4343; 0.9956 0.5030 0.6912; 0.1399 0.7537 0.6814; 0.9969 0.6596 0.9412; 0.1438 0.8935 0.9406; 0.3337 0.0009 0.2201; 0.5052 0.2512 0.1996; 0.3301 0.1983 0.4383; 0.5072 0.4250 0.4433; 0.3319 0.9706 0.7107; 0.5204 0.2433 0.6741; 0.3411 0.1986 0.9588; 0.4988 0.4284 0.9707; 0.3302 0.4969 0.2074; 0.5048 0.7457 0.1970; 0.3310 0.6707 0.4286; 0.5275 0.9042 0.4370; 0.3057 0.4967 0.6586; 0.5280 0.7464 0.6753; 0.3261 0.6633 0.9850; 0.5022 0.8847 0.9289; 0.6703 0.0014 0.2011; 0.8349 0.2514 0.1896; 0.6714 0.1649 0.4397; 0.8363 0.4118 0.4327; 0.6731 0.9997 0.6969; 0.8354 0.2515 0.6883; 0.6641 0.1994 0.9310; 0.8373 0.4168 0.9409; 0.6730 0.4995 0.1957; 0.8334 0.7509 0.1903; 0.6777 0.6625 0.4290; 0.8353 0.9165 0.4432; 0.6940 0.5104 0.6815; 0.8364 0.7532 0.6881; 0.6736 0.6594 0.9419; 0.8525 0.9037 0.9318"}}, "run_times": ["one phase's search with PET-MAD, and its r²SCAN+rVV10 relaxations in our DFT code, 2 runs (96 atoms): 171 to 196 s each on 8 vCPUs (AMD EPYC).", "r²SCAN+rVV10 relaxations and responses to fields and strains, for 1 phase, in our DFT code (96 atoms): 132 s on one H200.", "the phases relaxed again in r²SCAN, in our DFT code, with steps from PET-MAD (96 atoms): 48 s on 8 vCPUs (AMD EPYC).", "r²SCAN relaxations and responses to fields and strains, for 1 phase, in our DFT code (96 atoms): 99 s on one H200.", "the phases relaxed again in PBEsol, in our DFT code, with steps from PET-MAD (96 atoms): 41 s on 8 vCPUs (AMD EPYC).", "PBEsol relaxations and responses to fields and strains, for 1 phase, in our DFT code (96 atoms): 71 s on one H200.", "the phases relaxed again in LDA, in our DFT code, with steps from PET-MAD (96 atoms): 80 s on 8 vCPUs (AMD EPYC).", "LDA relaxations and responses to fields and strains, for 1 phase, in our DFT code (96 atoms): 63 s on one H200.", "HSE06 relaxations and responses to fields and strains, for 1 phase, in our DFT code (96 atoms): 206 s on one H200."]}